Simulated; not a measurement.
{"formula": "Sc2Se2S", "space_group": "C2/m", "property": "electronic permittivity and Born charges", "method": {"name": "HSE06 perturbation theory, with the ions held, on the structure from r²SCAN", "program": "dft", "known_error": "In our tests of HSE06 on 19 crystals without moments, the electronic permittivity was typically 2% from the measured one, and at worst 35% too low."}, "notes": ["The indices and the reflectance, at normal incidence, hold well below the gap and above the vibrations, and the polarisability is by Clausius and Mossotti's relation. A single permittivity is a mean over directions, and the single index and the reflectance follow from the mean electronic permittivity. The principal indices are listed lowest first, and the birefringence is their spread.", "Tensors have x along a and y in the plane of a and b, and a Born tensor is that of the atom at its site's listed position, with a row for each direction of the field. An element's sites are numbered in the structure's order.", "The structure's stability wasn't tested in HSE06.", "The remaining notes are on the crystal's structure and ground state.", "The gap in r²SCAN is typically 20 to 30% too narrow, by our tests."], "caution": "Some of these results are doubtful; see the notes after them.", "values": {"electronic_permittivity": 7.22, "refractive_index": 2.69, "principal_refractive_indices": [2.605, 2.726, 2.726], "birefringence": 0.122, "reflectance_below_the_gap": 0.209, "electronic_polarisability_Å3_per_formula_unit": 19.1, "electronic_permittivity_tensor": [[7.25, 0, 0.29], [0, 7.43, 0], [0.29, 0, 6.96]], "born_charges_e": [{"site": "Sc1", "mean": 3.96, "tensor": [[3.29, 0, -0.39], [0, 4.12, 0], [-0.17, 0, 4.47]]}, {"site": "Sc2", "mean": 3.99, "tensor": [[4.53, 0, 0.96], [0, 4.11, 0], [0.78, 0, 3.34]]}, {"site": "Se1", "mean": -2.65, "tensor": [[-2.61, 0, 0.52], [0, -3.53, 0], [0.54, 0, -1.82]]}, {"site": "Se2", "mean": -2.45, "tensor": [[-2.24, 0, -0.16], [0, -3.62, 0], [-0.17, 0, -1.49]]}, {"site": "S", "mean": -2.84, "tensor": [[-2.96, 0, -0.92], [0, -1.07, 0], [-0.97, 0, -4.49]]}]}, "structure": {"cell": {"a": 12.146, "b": 5.434, "c": 7.76, "beta": 112.04}, "sites": [["Sc", "4i", 0.0078, 0, 0.279], ["Sc", "4i", 0.3284, 0, 0.9026], ["Se", "4i", 0.1663, 0, 0.0789], ["Se", "4i", 0.4914, 0, 0.756], ["S", "4i", 0.154, 0, 0.602]], "relaxed_in": "r²SCAN", "starting_structure": "a calculated one from the Alexandria database"}, "ground_state": {"method": "r²SCAN", "program": "dft", "energy_above_hull_meV_per_atom": 68, "magnetic_order": "none"}, "notes_on_the_results": {"notes": ["Where the gap without exact exchange is narrow or closed, as it is here, HSE06's electronic permittivity can be far off.", "The remaining notes are on the crystal's structure and ground state.", "Another structure of this formula, one from Alexandria in space group Immm, lies 33 meV per atom below the crystal."]}, "run_times": {"this_property": ["HSE06 single point (10 atoms, 36 k-points): 16 s on 16 vCPUs (AMD EPYC).", "HSE06 DFPT permittivity and Born charges with their ground state (10 atoms, 36 k-points, further k-points of its own for the field's response): 2.5 min on 32 vCPUs (AMD EPYC).", "Together these used 84 vCPU-minutes."]}}